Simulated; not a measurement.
{"formula": "NH4CsF2", "space_group": "Pnma", "property": "point defect", "of": {"defect": "S on F's site", "site": ["F", "4c", 0.2593, 0.25, 0.4984]}, "method": {"name": "DD-RSH-CAM supercell at one k-point, with the atoms held where r²SCAN left them after a search in PBEsol, and corrected for its size", "program": "VASP 6.6.1, with our DFT code for the band gap and the permittivities, and pydefect 0.10.1 for the correction", "known_error": "Four deep acceptors' levels were 0.4 to 1.2 eV deeper than measured."}, "notes": ["The remaining notes are on the crystal's structure and ground state.", "The gap in r²SCAN is typically 20 to 30% too narrow, by our tests."], "caution": "Some of these results are doubtful; see the notes after them.", "structure": {"cell": {"a": 7.189, "b": 4.139, "c": 13.622}, "sites": [["Cs", "4c", 0.1084, 0.25, 0.1444], ["N", "4c", 0.3574, 0.25, 0.8934], ["H", "4c", 0.2658, 0.25, 0.8331], ["H", "4c", 0.4895, 0.25, 0.8639], ["H", "8d", 0.1698, 0.545, 0.4361], ["F", "4c", 0.1365, 0.25, 0.7398], ["F", "4c", 0.2593, 0.25, 0.4984]], "relaxed_in": "r²SCAN", "starting_structure": "a calculated one from the Materials Project"}, "values": {"host_band_gap_eV": 11.54, "stable_charges": [3, 1, 0, -1], "further_charges_may_be_stable": true, "transition_levels": [{"charges": "+3/+1", "above_valence_band_eV": 5.06, "below_conduction_band_eV": 6.48}, {"charges": "+1/0", "above_valence_band_eV": 6.09, "below_conduction_band_eV": 5.46}, {"charges": "0/-1", "above_valence_band_eV": 7.27, "below_conduction_band_eV": 4.27}]}, "ground_state": {"method": "r²SCAN", "program": "our DFT code", "energy_above_hull_meV_per_atom": 0, "magnetic_order": "none"}, "notes_on_the_results": {"notes": ["Charges from +3 to −1 were calculated, in a supercell of 128 atoms whose images lie 11.0 Å apart. There, at one mean-value k-point, away from Γ, VASP relaxed 18 defect structures with PBEsol, and then, with r²SCAN, the best at each charge that the defect held. A relaxation stops, often at its first step in the second functional, once it is predicted to gain under 4 meV more in the first or 8 meV in the second, and that gain is counted. One that runs out of steps may have up to 50 meV left. The size correction (after Kumagai and Oba) uses a static permittivity of 6.5 to 9.2 by axis. Of two sites it is on the one that is lowest at a charge of −1, by 0.19 eV in PBEsol. Its other charges were started only there, and on another site its levels may differ.", "VASP then ran DD-RSH-CAM on five of the defect's structures and on the perfect cell, with the atoms held. Those are the states that were stable in r²SCAN or might become so, and the hybrid hasn't tested any other charge. The valence-band top is the perfect cell's highest level, moved by r²SCAN's step from its k-point to the true top, and the gap of 11.5 eV is DD-RSH-CAM's by our DFT code. DD-RSH-CAM's share of exact exchange falls from 100% at short range to 47% at long range, which is the inverse of the crystal's electronic permittivity, and is half way between at 0.4 Å.", "As the Fermi level rises through the gap, the defect's charge goes from +3 to +1, then 0, then −1. (+3/+1) lies 5.06 eV above the valence-band top and 6.48 eV below the conduction-band bottom. It takes more than one electron at once (negative U), and there the charge +2 lies 0.39 eV higher. (+1/0) lies 6.09 eV above the valence-band top and 5.46 eV below the conduction-band bottom. (0/−1) lies 7.27 eV above the valence-band top and 4.27 eV below the conduction-band bottom.", "Counting from the valence-band top, the study from r²SCAN's energies, in HSE06's gap of 7.7 eV, has (+3/+1) at 2.37 eV; (+1/0) at 3.14 eV; (0/−1) at 4.33 eV. That puts (+3/+1) 5.35 eV, (+1/0) 4.58 eV and (0/−1) 3.39 eV below HSE06's conduction-band bottom.", "At a charge of −1, it has 3 H at 1.94 to 2.05 Å, where F had 2 H at 1.62 Å, and one H atom has moved 0.8 Å towards the defect's site. At a charge of 0, with one unpaired electron and 94% of the atoms' spin on one S, it has 2 H at 2.10 Å, where F had 2 H at 1.62 Å. At a charge of +1, it has 1 F at 1.75 Å, where F had 2 H at 1.62 Å (of which 2 H are now 2.27 Å away), and lies 0.4 Å off the site, and one F atom has moved 1.3 Å towards the defect's site. At a charge of +3, it has 3 F at 1.64 to 1.92 Å, where F had 2 H at 1.62 Å (of which 2 H are now 2.88 to 3.46 Å away), and lies 2.0 Å off the site, and one F atom has moved 3.1 Å towards the defect's site.", "At a charge of +3, DD-RSH-CAM leaves a force of 2.1 eV/Å, net of any in the perfect cell, on an atom, so that state might gain up to some tenths of an eV by relaxing.", "No charge more positive than +3 was calculated, though it may reach one, so a level may be missing. At a charge of +3 it has moved so far that it is really an interstitial beside a vacancy. Only the nearest neighbours are listed, so longer bonds may be left out.", "In the study in r²SCAN, the last hole at a charge of +3 is bound hardly more deeply, if at all, than one that traps itself in the perfect crystal, which gains 2.64 eV with its self-interaction avoided. So it may belong or pass to the host, and that charge may not be stable. In our tests on seven alkali halides, DD-RSH-CAM's gap was within 0.45 eV of the measured one in five, and 0.8 and 1.3 eV too wide in the two fluorides. So this gap may be too wide, and levels may lie nearer one edge or both than is given."]}, "run_times": {"this_property": ["Our DFT code, r²SCAN DFPT permittivity and Born charges with their ground state (32 atoms, 24 k-points, further k-points of its own for the field's response): 14 s on 16 vCPUs (AMD EPYC).", "Our DFT code, RPA@r²SCAN dielectric matrix at one q-point with its ground state (32 atoms, 2 k-points, 1,691 empty bands, 150 eV screening cutoff): 65 s on 16 vCPUs (AMD EPYC).", "Our DFT code, DD-RSH-CAM single point (32 atoms, 18 k-points): 63 s on 16 vCPUs (AMD EPYC).", "Our DFT code, DD-RSH-CAM's screened stand-in single point with band energies (32 atoms, 18 k-points, bands at 1 k-point): 93 s on 16 vCPUs (AMD EPYC).", "Our DFT code, r²SCAN single point (32 atoms, 24 k-points): 13 s on 4 vCPUs (AMD EPYC).", "Our DFT code, r²SCAN single point (32 atoms, 96 k-points): 8 s on 16 vCPUs (AMD EPYC).", "Our DFT code, HSE06 single point with band energies (32 atoms, 18 k-points, bands at 1 k-point): 39 s on 16 vCPUs (AMD EPYC).", "Our DFT code, r²SCAN single point with band energies (32 atoms, 48 k-points, bands at 4 k-points): 22 s on 4 vCPUs (AMD EPYC).", "Our DFT code, r²SCAN DFPT Γ-point phonons, permittivity and Born charges with their ground state (32 atoms, 24 k-points, further k-points of its own for the field's response): 57 s on 16 vCPUs (AMD EPYC).", "pydefect, finite-size charge corrections, 23 runs: 2 to 4 s each on 4 vCPUs, summing to 57 s.", "Its runs, timed or not, include those on the perfect crystal, and the semilocal search for the defect's structures."]}}